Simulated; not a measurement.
{"formula": "CuMoO4", "space_group": "P-1", "property": "lattice thermal conductivity", "of": {"temperature_K": 300}, "method": {"name": "the phonons' Boltzmann equation with three-phonon, four-phonon and isotope scattering but none by spins, and wave-like tunnelling between branches, on forces from r²SCAN", "program": "The DFT code, phono3py 4.13 and FourPhonon 1.3, with our own scripts for the force constants", "known_error": "In our test of r²SCAN near 300 K on 44 crystals that are bonded in three dimensions, it lay typically 13% above single crystals' measured values and 50% above polycrystals', and one in ten was off by a factor of 2. None of those was a metal or a magnet, or held hydrogen."}, "notes": ["The crystal is taken as perfectly ordered, and any mixing of its elements on one kind of site, as in a solid solution, would usually lower the conductivity, and greatly if their masses differ widely.", "The conductivity is a mean over directions, for the perfect lattice as it is at 0 K, whether or not that survives to this temperature.", "The force constants were fitted to the forces in 70 randomly displaced supercells, with Born charges found by perturbation theory with PBEsol+U, on the crystal as relaxed in that, with a U of 7 eV on Cu and 4.38 eV on Mo.", "The forces are those of the antiferromagnetic state that was calculated, at 0 K. Heat that the spins carry is left out, and so is their scattering of phonons. That scattering would lower the lattice's part, above all where the spins are disordered. In our test at 300 K, MnF₂, MnO and MnTe, and NiO and Fe₂O₃ with a U, came out at 0.7 to 1.4 times their measured conductivities, but Cr₂O₃ at 3.4 times.", "The strongest bonds set the cubic forces' share, which says little of a loosely held atom.", "The carriers' medians are weighted by the heat that each mode carries, and that of the free path needn't be the product of the other two. These medians follow whichever modes still carry the heat, so more scattering can raise them.", "The carriers' speed along a direction is only its part that way, and the figures that name no direction are of the mean.", "Branches are counted from the lowest at each wavevector.", "The phonons' mesh has 729 wavevectors, and a listed mode's share of the heat is that of all its equivalent wavevectors together. The modes nearest Γ also stand for the longer waves that the mesh misses, so their shares, and those of the lowest frequencies, depend on the mesh. The four-phonon rates are sampled at random, so the lifetime and share of a mode that is scattered mostly that way can be far off.", "Tunnelling between branches is in the conductivity, and is left out of the shares of the heat and of the medians.", "The grains' walls are taken to scatter every phonon. The values by axis within one grain have the bulk crystal's tunnelling.", "An element's sites are numbered in the order in which the structure lists them.", "The heat capacity and the diffusivity too are the vibrations' alone.", "Wavevectors q are in the reciprocal axes of the conventional cell.", "The remaining notes are on the crystal's structure and ground state.", "A crystal with this formula and space group has been made, but this one began from another, predicted structure, and needn't have the same arrangement of atoms.", "r²SCAN can choose the wrong magnetic order, or give one to a crystal that really has none."], "caution": "The crystal's structure or ground state is in some doubt; see the notes after the results.", "values": {"conductivity_W_per_m_K": 5.4, "conductivity_by_axis_W_per_m_K": {"a": 3.8, "b": 6.5, "c": 5.4}, "principal_conductivities_W_per_m_K": [2.9, 5.4, 8.0], "isotopically_pure_conductivity_W_per_m_K": 5.5, "conductivity_in_100_nm_grains_W_per_m_K": 4.0, "conductivity_by_axis_within_one_100_nm_grain_W_per_m_K": {"a": 2.9, "b": 4.8, "c": 3.8}, "frequency_below_which_heat_is_carried_in_100_nm_grains_cm-1": {"50%": 76, "90%": 260}, "percent_of_heat_by_the_lowest_three_branches_in_100_nm_grains": 62, "lattice_thermal_diffusivity_mm2_per_s": 2.1, "isochoric_heat_capacity_MJ_per_m3_K": 2.56, "heat_carriers": {"median_free_path_nm": 23, "median_speed_km_per_s": 2.9, "median_lifetime_ps": 7.3, "percent_of_heat_capacity_that_carries_half_the_heat": 1.2}, "heat_carriers_along_the_best_direction": {"median_speed_km_per_s": 2.6, "median_lifetime_ps": 7.1, "percent_of_heat_capacity_that_carries_half_the_heat": 0.75}, "heat_carriers_along_the_worst_direction": {"median_speed_km_per_s": 1.5, "median_lifetime_ps": 5.0, "percent_of_heat_capacity_that_carries_half_the_heat": 1.4}, "frequency_below_which_heat_is_carried_cm-1": {"50%": 63, "90%": 223}, "percent_of_heat_by_frequency_cm-1": {"0 to 50": 37, "50 to 100": 35, "100 to 150": 10, "150 to 200": 7, "200 to 250": 3, "250 to 300": 3, "300 to 350": 2, "over 350": 4}, "percent_of_heat_by_branch": {"1": 22, "2": 28, "3": 23, "4": 3, "5": 2, "6": 2, "7 to 36": 20}, "modes_that_carry_the_most_heat": [{"branch": 3, "at": "q = (0, 1/9, 0)", "equivalent_wavevectors": 2, "frequency_cm-1": 51, "speed_km_per_s": 6.9, "lifetime_ps": 20, "percent_of_heat": 2.6}, {"branch": 3, "at": "q = (0, 0, 1/9)", "equivalent_wavevectors": 2, "frequency_cm-1": 40, "speed_km_per_s": 5.8, "lifetime_ps": 30, "percent_of_heat": 2.6}, {"branch": 1, "at": "q = (0, 0, 1/9)", "equivalent_wavevectors": 2, "frequency_cm-1": 15, "speed_km_per_s": 2.6, "lifetime_ps": 140, "percent_of_heat": 2.4}, {"branch": 2, "at": "q = (0, 1/9, −1/9)", "equivalent_wavevectors": 2, "frequency_cm-1": 25, "speed_km_per_s": 3.4, "lifetime_ps": 66, "percent_of_heat": 2.3}, {"branch": 2, "at": "q = (0, 1/9, 0)", "equivalent_wavevectors": 2, "frequency_cm-1": 24, "speed_km_per_s": 3.4, "lifetime_ps": 45, "percent_of_heat": 1.4}, {"branch": 3, "at": "q = (0, 1/9, −1/9)", "equivalent_wavevectors": 2, "frequency_cm-1": 48, "speed_km_per_s": 6.6, "lifetime_ps": 11, "percent_of_heat": 1.4}, {"branch": 3, "at": "q = (1/9, 0, 0)", "equivalent_wavevectors": 2, "frequency_cm-1": 32, "speed_km_per_s": 4.9, "lifetime_ps": 19, "percent_of_heat": 1.3}, {"branch": 2, "at": "q = (0, 0, 1/9)", "equivalent_wavevectors": 2, "frequency_cm-1": 18, "speed_km_per_s": 3.0, "lifetime_ps": 56, "percent_of_heat": 1.3}], "heat_capacity_weighted_anharmonic_linewidth_percent_of_frequency": 2.1, "cubic_forces_at_classical_thermal_displacements_percent_of_harmonic": 15, "four_phonon_percent_of_heat_carrying_phonons_scattering": 18, "tunnelling_percent_of_conductivity": 6}, "structure": {"cell": {"a": 5.183, "b": 5.304, "c": 5.775, "alpha": 113.23, "beta": 92.8, "gamma": 96.07}, "sites": [["Cu", "2i", 0.2389, 0.0418, 0.1485], ["Mo", "2i", 0.2418, 0.4452, 0.7951], ["O", "2i", 0.0743, 0.7356, 0.2177], ["O", "2i", 0.159, 0.7697, 0.7995], ["O", "2i", 0.3414, 0.263, 0.4998], ["O", "2i", 0.4005, 0.306, 0.0285]], "relaxed_in": "r²SCAN", "starting_structure": "a calculated one from the Open Quantum Materials Database"}, "ground_state": {"method": "r²SCAN", "program": "dft", "energy_above_hull_meV_per_atom": 28, "magnetic_order": "antiferromagnetic"}, "notes_on_the_results": {"notes": ["The direction of the lowest principal value lies 25° from a.", "The conductivity would be 25% higher without four-phonon scattering, and 1% lower in the relaxation-time approximation.", "Our own correction for the longest sound waves, which phono3py's mesh samples poorly, gives 12% of the conductivity.", "Tunnelling isn't calculated again for the mean values without four-phonon scattering, with one isotope of each element and in grains, but is held at 0.32 W/(m K).", "By the fitted force constants, the lowest optical mode at Γ is 89 cm⁻¹, with 55% of its kinetic energy on Mo, 27% on O (12% on O3) and 18% on Cu; and the lowest mode of the waves that double the cell, at q = (0, 0, 1/2), is 50 cm⁻¹, with 46% of its kinetic energy on Mo, 27% on O (10% on O4) and 27% on Cu.", "A separate calculation of its harmonic spectrum, by frozen waves, found no imaginary mode at its own wavevectors.", "The remaining notes are on the crystal's structure and ground state.", "The crystal lies 28 meV per atom above another structure of this formula, a measured one (COD 1535336) in space group P-1 too but with its atoms arranged differently.", "Without a U, the gap in r²SCAN of a compound with moments on an open d shell can be several times too narrow."]}, "run_times": {"this_property": ["Drawing of randomly displaced supercells: 2 s on 4 vCPUs (Intel Xeon).", "r²SCAN single point, 74 runs (spin-polarised): from 27 s (72 atoms, 2×2×2 k-mesh) to 2.4 min (120 atoms, 12 k-points) on 16 vCPUs (AMD EPYC), summing to 82 min.", "PBEsol+U single point, 4 runs (24 atoms, spin-polarised): from 13 s (24 k-points, light settings) to 23 s (36 k-points) on 4 vCPUs (AMD EPYC), summing to 70 s.", "PBEsol+U single point (24 atoms, 144 k-points, spin-polarised): 19 s on 16 vCPUs (AMD EPYC).", "PBEsol+U search for the lowest filling of the orbitals, 2 runs (24 atoms, 12 k-points, spin-polarised, light settings): 10 to 27 s each on 4 vCPUs (AMD EPYC).", "PBEsol+U relaxation (24 atoms, 36 k-points, spin-polarised, 7 steps): 22 s on 16 vCPUs (AMD EPYC).", "PBEsol+U single point with band energies, 3 runs (24 atoms, 144 k-points, spin-polarised): from 18 s (bands at 15 k-points) to 45 s (bands at 142 k-points) on 16 vCPUs (AMD EPYC), summing to 1.7 min.", "PBEsol+U DFPT permittivity and Born charges with their ground state (24 atoms, 60 k-points, 144-point k-mesh for the field's response in a reduced basis, spin-polarised): 7.4 min on 16 vCPUs (AMD EPYC).", "phono3py and FourPhonon, phonon Boltzmann transport with three-phonon scattering and randomly sampled four-phonon processes, after a fit of force constants to given forces (12 atoms, 729 three-phonon q-points): 7.3 min on 16 vCPUs (Intel Xeon).", "Together these used 27 vCPU-hours."]}}